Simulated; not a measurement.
{"material": "amorphous Si₆Se₉₄", "nominal_atomic_percent": {"Se": 94.0, "Si": 6.0}, "how_its_cells_were_made": "A learned potential (a NEP) cooled 6 melts of about 100 atoms (starting temperature 1200 K) at 0.7 K/ps, under 0.3 GPa, and another, PET-MAD, annealed them. VASP, in r²SCAN+rVV10 without spin, then relaxed each glass's atoms and volume at 0 K. The melts were cooled under a load, which was chosen to bring six trial glasses near their measured densities. So fast a quench leaves more disorder than a real glass has, and the composition may really crystallise or unmix.", "cell": "Number 1 of 6. One cell's values scatter about the glass's.", "atoms_in_the_cell": {"Se": 94, "Si": 6}, "structure": {"method": "A learned potential's quench, last relaxed in r²SCAN+rVV10 by our DFT code.", "cubic_cell_side_angstrom": 14.522, "positions_angstrom": {"Se": [[6.38, 11.68, 0.47], [4.72, 12.97, 8.25], [14.45, 4.02, 14.08], [6.37, 10.08, 6.52], [3.54, 4.52, 5.78], [5.06, 12.68, 12.04], [7.12, 13.91, 3.2], [2.9, 12.45, 11.27], [12.68, 6.35, 2.31], [12.25, 10.77, 13.56], [10.19, 0.73, 1.22], [7.11, 0.97, 6.82], [14.39, 11.01, 8.09], [9.37, 12.49, 5.83], [3.52, 2.43, 4.67], [2.87, 7.77, 4.84], [13.19, 13.87, 12.98], [0.75, 12.24, 2.71], [0.73, 9.57, 11.81], [11.8, 8.1, 10.22], [1.83, 7.59, 12.71], [5.33, 3.86, 13.04], [14.0, 3.01, 3.3], [6.91, 0.57, 13.97], [10.94, 3.33, 12.95], [8.96, 3.46, 14.23], [9.48, 5.0, 2.73], [10.12, 7.82, 5.49], [13.53, 12.92, 10.88], [2.02, 0.98, 7.33], [4.2, 8.7, 0.98], [6.78, 6.69, 4.13], [10.59, 4.64, 9.34], [11.38, 8.63, 14.16], [8.31, 6.39, 11.3], [13.34, 0.26, 9.43], [6.42, 5.94, 0.54], [1.16, 5.22, 8.9], [1.94, 5.4, 2.2], [8.37, 12.13, 11.8], [9.15, 13.5, 10.0], [0.27, 3.55, 5.44], [6.03, 7.98, 9.43], [0.05, 3.3, 11.9], [13.5, 11.52, 5.98], [2.91, 13.43, 6.76], [12.21, 1.45, 3.91], [8.25, 7.51, 0.33], [0.31, 8.94, 1.24], [6.47, 11.1, 10.82], [1.1, 9.03, 7.94], [5.25, 10.29, 4.46], [2.94, 10.18, 4.82], [10.56, 11.17, 7.3], [4.22, 11.01, 1.19], [8.61, 5.39, 8.17], [3.29, 9.9, 7.92], [7.82, 8.25, 12.71], [0.89, 0.33, 13.2], [9.68, 1.04, 10.9], [4.45, 3.77, 9.24], [5.94, 7.75, 7.16], [11.62, 5.58, 12.81], [7.8, 2.5, 10.72], [2.15, 13.96, 2.06], [4.09, 9.43, 10.05], [10.6, 12.24, 14.3], [9.03, 4.31, 6.11], [7.69, 11.75, 2.41], [9.77, 9.28, 3.64], [13.01, 4.52, 6.55], [9.15, 0.55, 3.34], [2.16, 4.82, 14.47], [6.62, 2.93, 2.77], [5.88, 0.4, 8.74], [4.08, 1.98, 12.24], [0.2, 13.2, 4.87], [0.58, 7.37, 4.73], [14.15, 5.34, 10.64], [4.53, 0.64, 14.08], [11.95, 2.51, 7.43], [11.74, 13.51, 1.47], [10.24, 9.89, 10.57], [1.64, 11.33, 12.97], [9.3, 0.15, 6.85], [11.93, 10.03, 3.12], [1.06, 1.04, 9.46], [12.86, 0.84, 6.05], [4.0, 8.24, 13.16], [4.27, 2.86, 2.51], [3.28, 5.68, 9.9], [5.41, 4.4, 7.17], [0.88, 1.08, 0.88], [9.02, 9.86, 8.6]], "Si": [[8.93, 6.07, 4.68], [7.26, 2.59, 12.92], [12.6, 8.51, 1.55], [7.2, 5.12, 2.52], [0.34, 7.03, 2.48], [10.56, 6.31, 10.91]]}}, "density": {"method": "The volume that VASP's r²SCAN+rVV10 gave after the learned potential's quench.", "known_error": "It was about 4% under the measured density in 32 chalcogenide glasses and films.", "g_per_cm3": 4.12}, "thermal_conductivity": {"method": "Calculated by the harmonic theory of Allen and Feldman, in r²SCAN+rVV10 without spin, by our plane-wave PAW DFT code. That relaxed the cell's atoms again at its volume, to 0.003 eV/Å, and found its force constants by perturbation theory, at 300 eV and Γ. They were interpolated to 4×4×4 wavevectors, with the long-ranged forces of the Born charges. A mode's diffusivity sums its couplings to the others by the heat flux, and we gave that sum's delta function a Gaussian's standard deviation of 0.35 meV, which is four spacings of the lower half of the modes. The modes have Bose–Einstein statistics, and the structure is frozen at every temperature. Anharmonicity, the long free paths of sound waves, any electrons' heat and a film's interfaces are left out.", "known_error": "It usually reads low, and it failed its check on changes. For about 35 chalcogenide glasses and films at room temperature, it gave a median of about 0.75 of the measured value, and 0.6 to 1.15 for eight in ten. Most bulk selenides read about 0.7, as did Ge₂Sb₂Te₅, the best-measured film, while one laboratory's films and two Te-rich glasses mostly read high. It followed the changes among bulk Ge–Ga–Se glasses, but among like tellurides it did worse than assuming none. Other temperatures are unchecked, and many such glasses soften or crystallise below 600 K.", "at_300_k_w_per_m_k": 0.134, "along_x_y_and_z_at_300_k_w_per_m_k": [0.122, 0.118, 0.162], "by_temperature_w_per_m_k": {"100 K": 0.124, "150 K": 0.13, "200 K": 0.132, "250 K": 0.133, "300 K": 0.134, "400 K": 0.135, "500 K": 0.135, "600 K": 0.135}}, "dielectric_response": {"method": "Perturbation theory in r²SCAN+rVV10 by our DFT code, on one shifted k-point, with the ions' part from the harmonic modes at Γ. One soft mode can dominate that part in a cell.", "known_error": "These weren't checked against measurements, and defect levels in a quenched cell's gap can inflate them. In 99 chalcogenide cells the electronic constant was a median 6% above that of a method in VASP, and the static one 9%.", "electronic_dielectric_constant": 6.93, "static_dielectric_constant": 8.44, "mean_born_charges_e": {"Se": -0.15, "Si": 2.28}}, "run_times": ["r²SCAN+rVV10 relaxation, perturbation theory with a field and Allen–Feldman sums in our DFT code (100 atoms): 775 s on 16 vCPUs (AMD EPYC)."]}